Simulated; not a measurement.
{"formula": "ZrAg4Zn5", "space_group": "P4/mmm", "property": "orbital make-up of the electronic states", "method": {"name": "r²SCAN, with Löwdin's projections of the states", "program": "our DFT code", "known_error": "In our tests on 61 crystals, our DFT code and VASP agreed within 0.05 eV on a centre and 1 point on a share nine times in ten, but another choice of orbitals often changes a share by 10 to 60% of itself, and typically moves a centre by 0.1 eV, or by 0.3 for an early metal's d and 0.7 for a metal's p."}, "notes": ["Our DFT code projects the states on free atoms' orbitals, made orthogonal by Löwdin's method, and our own script averages over energy, so counts and shares are approximate.", "A shell's centre is the mean energy of the middle 80% of its filled states, over all its element's atoms, and its marks are the means around their 10% and 90% points. Its count includes its share of the bonds, so a formally empty shell has one too.", "In our tests against measurement (in arXiv:1505.05245 and arXiv:2007.11150), r²SCAN put the d states of Zn and Cd 1.6 to 3.2 eV too high.", "Energies are from the Fermi level, and states are counted down to −12 eV, or −17 for Zr 4d and Zn 3d. A shell may have gaps between its marks, so its centre is a mean and needn't be a level. Weight in a distant band can pull a mark far out, and the centre too.", "Densities of states are of both spins, and are converged to about 5%, except beside narrow peaks and in dips. Those at the Fermi level are averaged over about 0.1 eV, so beside a steep edge they take in its tail."], "caution": "Some of these results are doubtful; see the notes after them.", "structure": {"cell": {"a": 3.063, "c": 17.126}, "sites": [["Zr", "1a", 0, 0, 0], ["Ag", "2g", 0, 0, 0.2092], ["Ag", "2g", 0, 0, 0.4034], ["Zn", "1d", 0.5, 0.5, 0.5], ["Zn", "2h", 0.5, 0.5, 0.1133], ["Zn", "2h", 0.5, 0.5, 0.3059]], "relaxed_in": "r²SCAN", "starting_structure": "a calculated one from the Alexandria database"}, "values": {"filled_shells": {"Zr 4d": {"electrons_per_atom": 3.6, "centre_eV": -1.58, "lower_mark_eV": -4.7, "upper_mark_eV": -0.2}, "Ag 4d": {"electrons_per_atom": 9.9, "centre_eV": -5.34, "lower_mark_eV": -6.9, "upper_mark_eV": -4.4}, "Zn 3d": {"electrons_per_atom": 10.0, "centre_eV": -7.64, "lower_mark_eV": -8.1, "upper_mark_eV": -6.8}}, "states_at_the_fermi_level_per_eV_per_atom": 0.34, "mean_states_per_eV_per_atom_in_ranges_from_the_fermi_level": {"−1.5 to 0 eV": 0.39, "−0.3 to 0 eV": 0.39, "0 to 0.3 eV": 0.32, "0 to 1.5 eV": 0.26}, "shares_at_the_fermi_level_percent": {"Zr 4d": 38, "Ag 4d": 4, "Zn 3d": 1, "the rest": 57}, "states_at_the_fermi_level_per_eV_per_atom_of_its_element": {"Zr 4d": 1.29, "Ag 4d": 0.037, "Zn 3d": 0.008}}, "ground_state": {"method": "r²SCAN", "program": "our DFT code", "energy_above_hull_meV_per_atom": 60, "magnetic_order": "none"}, "notes_on_the_results": {"notes": ["Within 1.5 eV of the Fermi level the density of states, per eV and atom and averaged over about 0.1 eV, is highest (0.42) at −0.35 eV. Within 1.5 eV of the Fermi level it is lowest (0.17) at the upper end of that range.", "The rest of the states lies in shells that aren't named, such as most elements' outer s, or in no orbital, as between the atoms. At the Fermi level it is so large that the named shells are a poor description. Most metals' empty p shells aren't projected on, so their neighbours' counts and shares take in part of that weight."]}, "run_times": {"this_property": ["Our DFT code, r²SCAN single point with density of states (10 atoms, 432 k-points, 1,764-point k-mesh for the density of states): 18 s on 16 vCPUs (AMD EPYC)."]}}